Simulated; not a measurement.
{"property": "capture of carriers at a defect's level", "host": "α-Al₂O₃", "formula": "Al2O3", "space_group": "R-3c", "defect": "C on a site of Al next to an interstitial O", "symbol": "C_Al–O_i", "level": "(+1/0)", "method": "Every value is calculated by DFT, and not measured, in our plane-wave PAW DFT code. Each is under its method's name: the screened hybrid HSE06; DD-r²SCAN, which is r²SCAN with a share of 1/ε∞ = 0.322 of unscreened exact exchange; the middle-range hybrid HISS; or plain r²SCAN, whose gap is too narrow. The cell has 190 sites, on r²SCAN's lattice, with one mean-value k-point and smooth cutoffs centred on 510 eV (HSE06 and HISS) and 540 eV (DD-r²SCAN and r²SCAN). Each charge's start came from a search of many sites, shapes and spins in r²SCAN and HSE06, on an earlier build. HSE06 relaxed those starts. To find two states that a downhill path joins, one charge's structure is then given the other charge and relaxed. Each method relaxed both states at those spins, and followed each along the line through the minima, with closed shells kept unpolarised. Lower electronic states were searched for at both minima's structures, and not at the other points. The points take a looser SCF tolerance than the default, which moved a test's energy by under 0.2 meV. Where the carrier leaves its orbital on the defect, the difference of the two curves is extended as a straight line. Levels have Kumagai and Oba's correction (Phys. Rev. B 89, 195205), and count from that method's own band edges. The ions beyond the cell are added, as a second vibration that a point charge displaces, to the relaxation energies, Huang–Rhys factors, light, barriers and cross-sections. Cross-sections follow Alkauskas, Yan and Van de Walle (Phys. Rev. B 90, 075202), on each method's anharmonic curves. All take HSE06's electron–phonon coupling with the bands within 26 meV of the edge, uncorrected for the cell's charge, and a point charge's Sommerfeld factor at HSE06's harmonic mean mass. That analysis is by our own code. There is no spin–orbit coupling, dispersion term, vibrational entropy or narrowing of the gap by vibrations.", "lab_check": {"result": "This kind missed most of the marks that were set before it was compared with measurements. Only its levels passed. The figures are HSE06's, mostly for Si, Ge and GaN, and no gate oxide or silicon nitride was checked.", "levels": "Passed in HSE06 and DD-r²SCAN, and missed in the other two. 55 of 57 were found, and missed by 0.13 eV on average (10% of the gap), and by up to 0.67. DD-r²SCAN's missed by 0.13, HISS's by 0.18 and r²SCAN's by 0.28. Differences within a host missed by 0.14 eV, which is 90% of their mean size, though those over 0.2 eV had the right sign in 93% of pairs. The only three in oxides (Ga₂O₃ and ZnO) were all about 0.4 eV too shallow (34 to 71% of their depth). HSE06's gaps of GaN and AlN are 8% too narrow, and the other hybrids' 5 to 16% too wide. Oxides' gaps may be further off.", "relaxation_energies": "Missed. 20 were too large by 0.17 eV on average (53% of the measured mean), as an offset and not a factor, and the other hybrids' were larger still. In GaN about 0.07 eV of that comes from how the measured ones are defined. Changes within a host were good to 28%, and those over 0.1 eV had the right sign in 96% of pairs. Ten phonon energies were 37% too low, largely as they leave out the ions beyond the cell.", "light": "Missed. All 16 energies were too low, by 0.45 eV on average (17%; DD-r²SCAN's missed by 12% and HISS's by 11%) and by up to 1.3 in ZnO, though changes over 0.2 eV within a host all had the right sign. Ten widths in GaN were within 11% on average, but their order was unreliable.", "cross_sections": "Missed badly. 30 of 44 got a value. The 16 that release under three times their relaxation energy were off by a median factor of 10, and by up to 10⁵. The other 14 were off by a median factor of about 6,000, and by up to 10¹⁰ or more, nearly all too low, as were all 7 at attractive centres.", "barriers": "Missed. The cross-sections' own had a value for only 11, which missed by 0.02 eV on average, or as much as their size. Of the 16 classical barriers on the curves, 8 were under 0.1 eV, and the rest were 0.12 to 2.3 eV. So a high barrier or a small cross-section here doesn't show that the real capture is slow."}, "known_error": "A random sample, of 69 levels of 25 defects, was repeated in HSE06 in a cell about twice as large, at one k-point. In gaps over 2 eV the levels moved by 0.3% of the gap on average, the relaxation energies by 1.5% of their mean and the barriers by 5% of theirs. In narrower gaps those were 1.3%, 7% and 27%, the last mostly in a few cases. Cross-sections typically moved under twofold, but at worst by over 10⁵ (in Ge). By the later, fuller set of those repeats, about one in nine distances between the minima, and one in seven Huang–Rhys factors, moved by 10% or more. Searching 26 crossings in all coordinates changed their barriers by about 20% of their mean, and lowered 5 by over 0.1 eV. In a small cell, VASP's HSE06 repeated 172 sums of the two relaxation energies to 0.3% of their mean in the wider gaps, and to 0.5% in the narrower. In one more it ended in another electronic state, and was 55% higher. A barrier that rests on an extended curve is rough. Searching 61 defects again, with three times the random moves, found a lower state at 7 of their 183 stable charges (4%).", "definitions": "Q is the mass-weighted distance along the straight line from the higher charge's minimum (x = 0) to the lower's (x = 1). A charge's relaxation energy is its energy at the other's structure above its own minimum. Its phonon energy is from the cell's curvature along Q about that minimum, and its Huang–Rhys factor counts the phonons in its relaxation. A barrier on the curves is the least classical energy at which the two states meet, with the carrier at its band's edge. Tunnelling or a crossing off the line can make a real activation energy far lower, and a repulsive centre's field adds to it. Marcus's is (released − λ)²/4λ, for the mean relaxation energy λ, where the two are within twofold. A capture is inverted if it releases more than the final charge's relaxation energy. Light's energies are vertical ones, between the level and that band's edge. They're given where they lie in the gap and both charges keep the carrier on the defect, and don't show that it glows. A width is at half height, for a Gaussian. It takes one vibration along the line for all those in the cell, and so is narrower than they would give wherever soft and stiff ones both take part. A cross-section is for direct capture by many phonons alone, into one final structure, and is the coefficient over √(3kT/m), with the density-of-states mass. It leaves out capture through excited or hydrogen-like states, other vibrations, Auger capture and light, so a real one can be far larger. The carrier is taken to be in its band, though many oxides trap holes by themselves. A host's atom between the sites, with an empty site beside it, has sometimes just swung aside by about 1 Å, with its bonds whole. A small v is a vacancy.", "notes_with_values_in_HSE06_unless_they_name_another_method": ["Some of these results are doubtful; see the notes after them."], "band_gap_eV": {"HSE06": 8.11, "DD-r²SCAN": 10.15, "HISS": 9.45, "r²SCAN": 7.15}, "level_above_valence_band_eV": {"HSE06": 3.48, "DD-r²SCAN": 4.45, "HISS": 4.22, "r²SCAN": 1.91}, "distance_between_the_minima_u½Å": {"HSE06": 2.23, "DD-r²SCAN": 2.2, "HISS": 2.2, "r²SCAN": 3.55}, "longest_move_of_an_atom_Å": {"HSE06": 0.26, "DD-r²SCAN": 0.26, "HISS": 0.27, "r²SCAN": 0.53}, "part_of_each_relaxation_energy_from_ions_beyond_the_cell_eV": 0.39, "states": [{"charge": 1, "net_spin_μB": 0, "structure_in_HSE06": "One C lies 0.82 Å from a 6-fold site of Al, with 4 O at 1.37 to 1.40 Å. One O lies 0.79 Å from a 6-fold site of Al, with 1 C at 1.39 Å and 1 O at 1.41 Å. Those two atoms are 1.39 Å apart. Of the host's other atoms, these have drawn apart: Al–O from 1.86 to 2.46 Å.", "relaxation_energy_eV": {"HSE06": 2.35, "DD-r²SCAN": 2.74, "HISS": 2.91, "r²SCAN": 1.85}, "phonon_energy_meV": {"HSE06": 91, "DD-r²SCAN": 97, "HISS": 101, "r²SCAN": 83}, "Huang_Rhys_factor": {"HSE06": 25.0, "DD-r²SCAN": 28.0, "HISS": 29.0, "r²SCAN": 21.0}}, {"charge": 0, "net_spin_μB": 1, "structure_in_HSE06": "One C lies 0.77 Å from a 6-fold site of Al, with 4 O at 1.27 to 1.49 Å. One O lies 0.62 Å from a 6-fold site of Al, with 1 C at 1.27 Å and 6 O at 1.91 to 2.46 Å. Those two atoms are 1.27 Å apart.", "relaxation_energy_eV": {"HSE06": 4.43, "DD-r²SCAN": 4.8, "HISS": 4.91, "r²SCAN": 4.31}, "phonon_energy_meV": {"HSE06": 64, "DD-r²SCAN": 68, "HISS": 69, "r²SCAN": 62}, "Huang_Rhys_factor": {"HSE06": 67.0, "DD-r²SCAN": 69.0, "HISS": 70.0, "r²SCAN": 67.0}}], "electron_capture": {"reaction": "C_Al–O_i(+1) + e⁻ → C_Al–O_i(0)", "centre": "attractive", "energy_released_eV": {"HSE06": 4.63, "DD-r²SCAN": 5.7, "HISS": 5.22, "r²SCAN": 5.24}, "barrier_rests_on_an_extended_curve_in": "HSE06, DD-r²SCAN, HISS and r²SCAN", "barrier_on_the_curves_eV": {"HSE06": 0.0, "DD-r²SCAN": 0.04, "HISS": 0.01}, "Marcus's_barrier_eV": {"HSE06": 0.11, "DD-r²SCAN": 0.25, "HISS": 0.11}, "emitted_light_eV": {"HSE06": 0.21, "DD-r²SCAN": 0.9, "HISS": 0.31, "r²SCAN": 0.93}, "absorbed_light_that_frees_the_carrier_eV": {"HSE06": 6.98, "DD-r²SCAN": 8.44, "HISS": 8.13, "r²SCAN": 7.1}, "doubts_on_the_cross_section": "An attractive centre often captures much faster through its hydrogen-like states.", "direct_multiphonon_cross_section_at_300_K_cm²": {"HSE06": 7e-15, "DD-r²SCAN": 3.2e-15, "HISS": 6e-15}, "its_range_among_the_hybrids_in_decades": 0.3, "in_HSE06": {"coupling_eV_per_u½Å": 0.017, "coupling_taken_at": "C_Al–O_i(0)", "Sommerfeld_factor_at_300_K": 10.0, "coefficient_at_300_K_cm³_per_s": 1.3e-07, "cross_section_cm²": {"150 K": 1.4e-14, "450 K": 4.5e-15}, "its_activation_energy_near_300_K_eV": -0.03}}, "hole_capture": {"reaction": "C_Al–O_i(0) + h⁺ → C_Al–O_i(+1)", "centre": "neutral", "energy_released_eV": {"HSE06": 3.48, "DD-r²SCAN": 4.45, "HISS": 4.22, "r²SCAN": 1.91}, "barrier_on_the_curves_eV": {"r²SCAN": 0.0}, "Marcus's_barrier_eV": {"HSE06": 0.0, "DD-r²SCAN": 0.03, "HISS": 0.01}, "emitted_light_eV": {"HSE06": 1.13, "DD-r²SCAN": 1.71, "HISS": 1.32, "r²SCAN": 0.06}, "its_width_at_0_K_eV": {"HSE06": 0.69, "DD-r²SCAN": 0.75, "HISS": 0.76}, "absorbed_light_that_frees_the_carrier_eV": {"HSE06": 7.91, "DD-r²SCAN": 9.25, "HISS": 9.13, "r²SCAN": 6.22}, "doubts_on_the_cross_section": "With the coupling at C_Al–O_i(0) instead, HSE06 gives 1.7e-19 cm².", "direct_multiphonon_cross_section_at_300_K_cm²": {"HSE06": 4.5e-17, "DD-r²SCAN": 2.3e-19, "HISS": 1.5e-17}, "its_range_among_the_hybrids_in_decades": 2.3, "in_HSE06": {"coupling_eV_per_u½Å": 0.03, "coupling_taken_at": "C_Al–O_i(+1)", "Sommerfeld_factor_at_300_K": 1.0, "coefficient_at_300_K_cm³_per_s": 3.6e-10, "cross_section_cm²": {"150 K": 4.5e-17, "450 K": 6.7e-17}, "its_activation_energy_near_300_K_eV": 0.01}}, "agreement_between_methods": {"the_level_lies": {"in the gap's lower half": "HSE06, DD-r²SCAN, HISS and r²SCAN"}, "the_lower_barrier_on_the_curves_is": {"the electron's": "HSE06, DD-r²SCAN and HISS", "the hole's": "r²SCAN"}, "the_electron's_capture_is": {"inverted": "HSE06, DD-r²SCAN, HISS and r²SCAN"}, "the_hole's_capture_is": {"inverted": "HSE06, DD-r²SCAN, HISS and r²SCAN"}, "range_of_λ_among_the_hybrids_as_percent_of_its_mean": 14}, "atoms_in_HSE06": {"orbital_that_takes_the_carrier": "By Löwdin's projections at x = 0.5 and one k-point, which can make like atoms differ, it has 40% on O1 (mostly p), 38% on O5 (mostly p) and 7% on O6 (mostly p), and 0% on the half of the atoms that is furthest from the defect.", "bonds_and_near_distances_that_change_most_Å_from_+1_to_0": ["O5–O1 1.405 → 1.907", "Al4–O4 2.465 → 2.248", "O5–Al3 2.015 → 1.827", "Al1–O5 1.950 → 1.794", "C1–O1 1.391 → 1.267", "Al2–O5 1.920 → 1.818"], "columns": "atom | place at x = 0, in Å from the defect's middle | move to x = 1, in Å | moments at x = 0 and 1, in μB | Bader charges likewise", "nearest_atoms": ["C1 | -0.22 0.50 -0.43 | 0.12 0.04 0.02 | 0.00 0.03 | 2.13 2.12", "O1 | 0.22 -0.50 0.43 | 0.19 0.15 -0.09 | 0.00 0.44 | -0.55 -0.94", "O2 | -0.63 1.51 0.40 | 0.03 0.07 -0.03 | 0.00 0.00 | -1.45 -1.45", "O3 | -1.17 0.02 -1.33 | 0.08 0.03 -0.03 | 0.00 0.02 | -1.43 -1.42", "O4 | 0.75 1.08 -1.26 | 0.08 0.11 -0.10 | 0.00 0.04 | -1.39 -1.39", "O5 | -0.69 -1.56 0.59 | -0.14 -0.19 0.11 | 0.00 0.32 | -0.93 -1.42", "O6 | 2.36 -0.14 0.64 | 0.09 0.01 0.00 | 0.00 0.08 | -1.68 -1.63", "Al1 | 0.41 -2.87 1.53 | -0.04 0.05 -0.04 | 0.00 0.01 | 2.59 2.59", "Al2 | -2.14 -1.50 -0.67 | 0.07 0.01 0.06 | 0.00 0.01 | 2.59 2.59", "Al3 | -2.09 -1.44 2.03 | 0.02 -0.04 -0.01 | 0.00 0.01 | 2.58 2.58", "Al4 | 2.90 1.33 -2.45 | -0.07 -0.01 0.04 | 0.00 0.00 | 2.58 2.58"]}, "curves_in_HSE06": {"columns": "x | Q in u½Å | the cell's energy in eV above its own minimum, of C_Al–O_i(+1) | of C_Al–O_i(0). Brackets mark a point that the curve leaves out, as one charge's electrons are changing their state there or before it, and a dash one that wasn't obtained.", "points": ["-0.57 | -1.27 | 2.653 | –", "-0.45 | -0.99 | 1.443 | –", "-0.31 | -0.70 | 0.631 | –", "-0.20 | -0.46 | 0.243 | (4.868)", "0.00 | 0.00 | 0.000 | 4.032", "0.25 | 0.56 | 0.236 | 2.047", "0.50 | 1.11 | 0.743 | 0.795", "0.75 | 1.67 | 1.330 | 0.173", "1.00 | 2.23 | 1.953 | 0.000", "1.22 | 2.71 | 2.541 | 0.100", "1.55 | 3.45 | 3.553 | 0.538", "1.93 | 4.29 | (4.942) | 1.414", "2.27 | 5.05 | (6.489) | 2.649"]}, "host_crystal": {"primitive_cell_Å": ["-4.7596 0.0000 0.0000", "2.3798 -4.1219 0.0000", "-2.3798 1.3740 4.3321"], "supercell_matrix": [[-2, -3, -1], [0, 2, -1], [3, 0, -1]], "nearest_image_Å": 12.7, "means_over_directions_in_r²SCAN": {"optical_permittivity": 3.1, "static_permittivity": 10.1, "mean_longitudinal_optical_phonon_meV": 108}, "masses_of_one_band_and_valley_in_HSE06": {"electron": {"density_of_states": 0.38, "harmonic_mean": 0.38}, "hole": {"density_of_states": 2.1, "harmonic_mean": 0.9}}}, "notes_on_the_results": {"notes_with_values_in_HSE06_unless_they_name_another_method": ["At the other charge's structure C_Al–O_i(+1) has a lower electronic state than the one whose values are given: by 0.30 eV in HSE06 (net spin 0 μB), 0.55 eV in DD-r²SCAN (net spin 0 μB), 0.45 eV in HISS (net spin 0 μB) and 0.19 eV in r²SCAN (net spin 0 μB).", "This C_Al–O_i(0) lies 0.44 eV above the lowest that was found at that charge, and so is metastable. The level between the two charges' lowest states is at 3.04 eV from the valence band's edge.", "C_Al–O_i(0) is never the lowest charge (a negative U), by at least 0.06 eV: +1 and -1 are equal at 2.98 eV from the valence band's edge.", "In r²SCAN an atom ended over 0.25 Å from its start, so the values are for another structure than HSE06's."]}, "run_times": ["HSE06 relaxation and search for lower electronic states in our DFT code, 4 runs (191 atoms): 19 to 36 s each on one H100.", "HSE06 in our DFT code: both charges' relaxations, the points of both curves, and the searches for lower electronic states (191 atoms): 164 s on one H100.", "HSE06 relaxation of the perfect supercell, and band edges in the primitive cell, in our DFT code (190 atoms): 22 s on one H200.", "HSE06 electron–phonon couplings with the band edges in our DFT code (191 atoms): 113 s on one H100.", "DD-r²SCAN in our DFT code: both charges' relaxations, the points of both curves, and the searches for lower electronic states (191 atoms): 239 s on one H100.", "DD-r²SCAN relaxation of the perfect supercell, and band edges in the primitive cell, in our DFT code (190 atoms): 14 s on one H200.", "HISS in our DFT code: both charges' relaxations, the points of both curves, and the searches for lower electronic states (191 atoms): 188 s on one H100.", "HISS relaxation of the perfect supercell, and band edges in the primitive cell, in our DFT code (190 atoms): 28 s on one H200.", "r²SCAN in our DFT code: both charges' relaxations, the points of both curves, and the searches for lower electronic states (191 atoms): 687 s on 32 vCPUs (Intel Xeon 6975P-C).", "r²SCAN relaxation of the perfect supercell, and band edges in the primitive cell, in our DFT code (190 atoms): 12 s on 32 vCPUs (AMD EPYC)."]}